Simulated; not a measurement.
{"formula": "CaAuP", "space_group": "Pnma", "property": "refractive index and optical absorption", "method": {"name": "r²SCAN by independent particles, moved to HSE06's gap, without excitons, local fields, phonons or spin–orbit coupling", "program": "dft", "known_error": "In our tests on 54 crystals with direct gaps over 1.2 eV, it missed the refractive index measured below the gap by 3% on average, while Abbe numbers were about a quarter too high, and absorption near the edge was often only half the measured."}, "notes": ["If p, d or f levels of Au form a band edge, spin–orbit coupling mixes them, which can shrink the spread between polarisations.", "The onsets share the error of HSE06's gap. In our tests on 150 semiconductors to which it gave 1 to 4 eV, HSE06 missed the measured gap by 0.3 eV on average, and was up to about 1 eV too narrow in ionic ones.", "Coordinates of k are in the reciprocal axes of the conventional cell."], "caution": "Some of these results are doubtful; see the notes after them.", "values": {"refractive_index_at_long_wavelengths": 3.45, "electronic_permittivity": 11.9, "refractive_index_at_589_nm": 4.47, "refractive_index_at_589_nm_by_polarisation": {"along a": 5.08, "along b": 3.96, "along c": 4.31}, "birefringence_at_long_wavelengths": 0.988, "birefringence_at_589_nm": 1.117, "abbe_number": null, "onset_of_direct_absorption_at_1_per_μm_eV": 1.26, "onset_above_band_gap_eV": 0.02, "onset_of_direct_absorption_at_10_per_μm_eV": 1.96, "direct_absorption_at_589_nm_per_μm": 19, "efficiency_of_an_ideal_solar_cell_0.5_μm_thick_by_direct_absorption_percent": 32.1}, "structure": {"cell": {"a": 7.733, "b": 5.695, "c": 6.249}, "sites": [["Ca", "4c", 0.1701, 0.25, 0.1316], ["Au", "4c", 0.0225, 0.25, 0.676], ["P", "4c", 0.3089, 0.25, 0.5508]], "relaxed_in": "r²SCAN", "starting_structure": "a calculated one from the Alexandria database"}, "ground_state": {"method": "r²SCAN", "program": "dft", "energy_above_hull_meV_per_atom": 104, "magnetic_order": "none"}, "notes_on_the_results": {"notes": ["Every transition is moved up by 0.40 eV, which makes the least direct gap 1.25 eV, as in HSE06. That is also its band gap, to within 0.02 eV.", "The transition across r²SCAN's least direct gap, at a point near k = (0, 0, 0.22), is allowed: its Kane energy 2|p|²/m is 2.00 eV, as a mean over polarisations (6.0 along a, 0.00 along b and 0.00 along c).", "Some polarisation reaches 1 per μm at 1.25 eV, and at 1.51 eV all of them do, a spread of 0.26 eV. By axis, it is first reached at 1.25 eV along a, 1.51 eV along b and 1.37 eV along c.", "Up to 8 eV, the mean ε₂, smoothed by 0.1 eV, has peaks of 22 at 2.9 eV and 8.9 at 4.8 eV.", "Light of 589 nm lies above the direct gap, so the index there is the real part of a complex one, which we haven't tested and which can change fast with the wavelength. The mean index rises by 0.1371 from 656 to 486 nm, for an Abbe number of 25.4, which doesn't count, since the crystal absorbs at or near those wavelengths.", "Sunlight (AM1.5G) offers 38.1 mA/cm² above the band gap of 1.24 eV, of which a film 500 nm thick on a mirror, with no reflection at its front, absorbs 37.0. With only the radiative loss of a perfect absorber with that gap, a film's efficiency would be 32.1%.", "Spin–orbit coupling, which is left out, narrows the least direct gap by 0.07 eV, and may move the onsets by as much.", "The remaining notes are on the crystal's structure and ground state.", "The crystal lies 104 meV per atom above another structure of this formula, a measured one (COD 1510061) in space group P6_3/mmc.", "At its size, the gap in r²SCAN is typically 20 to 40% too narrow, by our tests, and can be under half the real one."]}, "run_times": {"this_property": ["HSE06 single point with band energies (12 atoms, 64 k-points, bands at 4 k-points): 34 s on 16 vCPUs (Intel Xeon).", "r²SCAN single point with independent-particle optics (12 atoms, 120 k-points, 60-point k-mesh for the optics, 140 bands, k·p interpolation between the k-points): 35 s on 4 vCPUs (AMD EPYC).", "r²SCAN single point with independent-particle optics (12 atoms, 120 k-points, 1 k-point for the optics, 38 empty bands): 13 s on 4 vCPUs (AMD EPYC).", "Together these used 12 vCPU-minutes."]}}